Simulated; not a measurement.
{"formula": "Ag2AlSbSe4", "space_group": "P1", "property": "spin–orbit splittings at the band edges", "method": {"name": "r²SCAN with spin–orbit coupling", "program": "dft", "known_error": "In our tests on 11 semiconductors with no atom heavier than tellurium, r²SCAN's split-off energies were typically 5% under the measured ones (in Carrier and Wei, arXiv:cond-mat/0403409), while its gaps are usually too narrow, and its spin splittings have had only one test against measurement (Sakano et al., arXiv:1205.3005)."}, "notes": ["The bands, and so the gap, were made self-consistent with spin–orbit coupling, with no atom moved.", "Coordinates of k are in the reciprocal axes of the conventional cell.", "The remaining notes are on the crystal's structure and ground state.", "r²SCAN+rVV10 puts Cu's and Ag's filled d levels too high, so such a compound's gap is typically 0.6 to 1.1 eV too narrow, and can close."], "caution": "The crystal's structure or ground state is in some doubt; see the notes after the results.", "values": {"r²SCAN_gap_without_the_coupling_eV": 0.99, "r²SCAN_gap_with_the_coupling_eV": 0.93, "valence_top_at": "near k = (0.29, 0.09, 0.25)", "conduction_bottom_at": "near k = (0.01, −0.01, 0.47)", "valence_spin_splitting_meV": 88, "conduction_spin_splitting_meV": 20, "conduction_spin_splitting_coefficient_α_eV_Å": 0.27}, "structure": {"cell": {"a": 5.296, "b": 6.348, "c": 6.963, "alpha": 73.33, "beta": 66.5, "gamma": 91.36}, "sites": [["Ag", "1a", 0, 0, 0], ["Ag", "1a", 0.169, 0.7369, 0.5325], ["Al", "1a", 0.4588, 0.4712, 0.0587], ["Sb", "1a", 0.6204, 0.2241, 0.5496], ["Se", "1a", 0.1102, 0.1372, 0.2955], ["Se", "1a", 0.3749, 0.7735, 0.8175], ["Se", "1a", 0.631, 0.6264, 0.2638], ["Se", "1a", 0.8324, 0.3437, 0.7946]], "relaxed_in": "r²SCAN+rVV10", "starting_structure": "a calculated one from the Alexandria database"}, "ground_state": {"method": "r²SCAN+rVV10", "program": "dft", "energy_above_hull_meV_per_atom": 86, "magnetic_order": "none"}, "notes_on_the_results": {"notes": ["Without the coupling, neither edge is a threefold level that lies clear of the other bands, so no split-off energy is given.", "Spins at the valence edge: the band's two branches lie 88 meV apart, with their spins roughly along [1 3 −3]. The edge is a valley away from the k-points at which time reversal makes them meet, so it has no linear coefficient. Of such points the band comes nearest to the edge at the zone-boundary point k = (0.5, 0, 0), 186 meV lower, near which its branches part by 2αk, with α of 0.25 eV Å roughly across [2 1 0] and next to nothing along it.", "Spins at the conduction edge: the band's two branches lie 20 meV apart. The edge lies 0.045 Å⁻¹ from the zone-boundary point k = (0, 0, 0.5), where time reversal makes them meet, and 4.3 meV lower than the band there. Near that point they part by 2αk, with a linear coefficient α of 0.27 eV Å roughly along [2 0 −1], 0.08 roughly along [1 2 1], and next to nothing at right angles to both. The spins keep mostly to one axis, roughly along [2 3 −2]. Their component along it makes up 91% of their squared length, with each direction of k weighted by its splitting squared. Rashba's pattern makes up 39% of the spins' squared length, with the same weights.", "The remaining notes are on the crystal's structure and ground state.", "The crystal's relaxation moved far from the starting structure."]}, "run_times": {"this_property": ["r²SCAN single point, 2 runs (8 atoms): 12 s (48 k-points) and 34 s (180 k-points) on 4 vCPUs (AMD EPYC).", "r²SCAN single point with band energies (8 atoms, 48 k-points, bands at 150 k-points): 24 s on 16 vCPUs (Intel Xeon).", "r²SCAN single point with band energies, 2 runs (8 atoms, 48 k-points): 19 s (bands at 30 k-points) and 20 s (bands at 44 k-points) on 4 vCPUs (AMD EPYC).", "r²SCAN+SOC single point with band energies (8 atoms, 48 k-points, with a search for the band edges over many further k-points): 37 s on 16 vCPUs (AMD EPYC).", "Together these used 22 vCPU-minutes."]}}